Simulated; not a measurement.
{"formula": "K2MnZr2Te6", "space_group": "C2/m", "property": "Bader charges", "method": {"name": "r²SCAN+rVV10, with Bader's analysis of the density", "program": "our DFT code", "known_error": "In our tests on over 100 crystals, our DFT code's and VASP's mean charges of an element differed by 0.01 e in the median, and by about 0.3 e at most, in perchlorates, where our DFT code's match a calculation with all the electrons."}, "notes": ["A Bader charge is not an oxidation state: in a salt it's usually smaller, and in an alloy it also counts how the atoms share the space.", "Our own script averages the atoms' charges, and gives any maximum of the density on a bond between two like atoms of a non-metal or metalloid to those atoms.", "The values leave out spin–orbit coupling.", "The remaining notes are on the crystal's structure and ground state.", "Without a U, the gap in r²SCAN+rVV10 of a compound with moments on an open d shell can be several times too narrow.", "With spin–orbit coupling a gap in r²SCAN+rVV10 is usually too narrow, so it needn't be nearer the real one than the gap without.", "r²SCAN+rVV10 can choose the wrong magnetic order, or give one to a crystal that really has none."], "caution": "The crystal's structure or ground state is in some doubt; see the notes after the results.", "values": {"mean_charges_e": {"K": 0.8, "Mn": 1.04, "Zr": 1.84, "Te": -1.05}, "mean_basin_volumes_Å3": {"K": 22.8, "Mn": 14.0, "Zr": 15.2, "Te": 45.9}}, "structure": {"cell": {"a": 7.206, "b": 12.488, "c": 8.61, "beta": 106.3}, "sites": [["K", "4g", 0, 0.1664, 0], ["Mn", "2c", 0, 0, 0.5], ["Zr", "4h", 0, 0.332, 0.5], ["Te", "4i", 0.2706, 0, 0.2998], ["Te", "8j", 0.2351, 0.165, 0.7005]], "relaxed_in": "r²SCAN+rVV10", "starting_structure": "a calculated one from the Alexandria database"}, "ground_state": {"method": "r²SCAN+rVV10", "program": "our DFT code", "energy_above_hull_meV_per_atom": 26, "magnetic_order": "antiferromagnetic"}, "notes_on_the_results": {"notes": ["The remaining notes are on the crystal's structure and ground state.", "The ground state's band edges weren't searched for again with spin–orbit coupling, so its gap with that may be too wide."]}, "run_times": {"this_property": ["Our DFT code, r²SCAN+rVV10 single point with Bader charges (22 atoms, 72 k-points, spin-polarised): 2.3 min on 16 vCPUs (Intel Xeon)."]}}